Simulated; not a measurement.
{"formula": "Sr2Mg6Sn3", "space_group": "P-62m", "property": "orbital make-up of the electronic states", "method": {"name": "r²SCAN, with Löwdin's projections of the states", "program": "our DFT code", "known_error": "In our tests on 61 crystals, our DFT code and VASP agreed within 0.05 eV on a centre and 1 point on a share nine times in ten, but another choice of orbitals often changes a share by 10 to 60% of itself, and typically moves a centre by 0.1 eV, or by 0.3 for an early metal's d and 0.7 for a metal's p."}, "notes": ["Our DFT code projects the states on free atoms' orbitals, made orthogonal by Löwdin's method, and our own script averages over energy, so counts and shares are approximate.", "A shell's centre is the mean energy of the middle 80% of its filled states, over all its element's atoms, and its marks are the means around their 10% and 90% points. Its count includes its share of the bonds, so a formally empty shell has one too.", "Energies are from the Fermi level, and states are counted down to −17 eV. A shell may have gaps between its marks, so its centre is a mean and needn't be a level. Weight in a distant band can pull a mark far out, and the centre too.", "Densities of states are of both spins, and are converged to about 5%, except beside narrow peaks and in dips. Those at the Fermi level are averaged over about 0.1 eV, so beside a steep edge they take in its tail.", "The empty d shell of Sr is projected on for the shares, and not for the counts.", "The d shell of Sr is wide enough to take in part of the neighbours' states, so its weight at the Fermi level can be too high.", "These states are calculated without spin–orbit coupling, which would split Sn 5p."], "caution": "Some of these results are doubtful; see the notes after them.", "values": {"filled_shells": {"Sn 5s": {"electrons_per_atom": 1.7, "centre_eV": -7.4, "lower_mark_eV": -8.1, "upper_mark_eV": -3.8}, "Sn 5p": {"electrons_per_atom": 4.3, "centre_eV": -2.01, "lower_mark_eV": -3.8, "upper_mark_eV": -0.7}}, "states_at_the_fermi_level_per_eV_per_atom": 0.28, "mean_states_per_eV_per_atom_in_ranges_from_the_fermi_level": {"−1.5 to 0 eV": 0.49, "−0.3 to 0 eV": 0.3, "0 to 0.3 eV": 0.28, "0 to 1.5 eV": 0.27}, "shares_at_the_fermi_level_percent": {"Sr 4d": 31, "Sn 5p": 28, "Sn 5s": 1, "the rest": 40}, "states_at_the_fermi_level_per_eV_per_atom_of_its_element": {"Sr 4d": 0.47, "Sn 5s": 0.011, "Sn 5p": 0.29}}, "structure": {"cell": {"a": 8.683, "c": 4.75}, "sites": [["Sr", "2c", "1/3", "2/3", 0], ["Mg", "3f", 0.1978, 0, 0], ["Mg", "3g", 0.7121, 0, 0.5], ["Sn", "3g", 0.3777, 0, 0.5]], "relaxed_in": "r²SCAN", "starting_structure": "a calculated one from the Alexandria database"}, "ground_state": {"method": "r²SCAN", "program": "our DFT code", "energy_above_hull_meV_per_atom": 51, "magnetic_order": "none"}, "notes_on_the_results": {"notes": ["Within 1.5 eV of the Fermi level the density of states, per eV and atom and averaged over about 0.1 eV, is highest (0.69) at −1.45 eV. It stays above half of that from −2.63 to −0.58 eV, which reaches beyond those 1.5 eV. Within 1.5 eV of the Fermi level it is lowest (0.17) at +0.80 eV.", "The rest of the states lies in shells that aren't named, such as most elements' outer s, or in no orbital, as between the atoms. At the Fermi level it is so large that the named shells are a poor description. Most metals' empty p shells aren't projected on, so their neighbours' counts and shares take in part of that weight."]}, "run_times": {"this_property": ["Our DFT code, r²SCAN single point with density of states, 2 runs (11 atoms, 200 k-points, 1,134-point k-mesh for the density of states): 41 to 44 s each on 16 vCPUs.", "Of these, the runs added for the analysis of the shells (methods run: r²SCAN) used 12 vCPU-minutes.", "Of these, the runs added for the analysis of the Fermi level (methods run: r²SCAN) used 11 vCPU-minutes.", "A calculation may also rest on runs that weren't added for it."]}}